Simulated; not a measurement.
{"formula": "CuCoS4", "space_group": "P2_1/c", "property": "a calculation that gave no result", "of": {"calculation": "magnetocrystalline anisotropy", "settings": {"functional": "r2SCAN", "self-consistent": false}}, "method": {"name": "magnetocrystalline anisotropy, for the crystal as relaxed in r²SCAN", "program": "dft"}, "notes": ["The remaining notes are on the crystal's structure and ground state.", "Without a U, r²SCAN can turn an insulating sulfide or selenide with moments into a metal, as r²SCAN did GaV₄S₈ in our tests, though most such metals had no gap in HSE06 either.", "r²SCAN can give a metal moments that are too large, or that the real one lacks, and can choose the wrong order."], "caution": "The crystal's structure or ground state is in some doubt; see the notes after the results.", "structure": {"cell": {"a": 5.747, "b": 5.586, "c": 5.602, "beta": 91.03}, "sites": [["Cu", "2a", 0, 0, 0], ["Co", "2d", 0.5, 0, 0.5], ["S", "4e", 0.1129, 0.0987, 0.3998], ["S", "4e", 0.4083, 0.6153, 0.3843]], "relaxed_in": "r²SCAN", "starting_structure": "a calculated one from the Materials Project"}, "ground_state": {"method": "r²SCAN", "program": "dft", "energy_above_hull_meV_per_atom": 35, "magnetic_order": "ferromagnetic", "kind_of_order_is_decided_in_this_method": false}, "notes_on_the_results": {"notes": ["The anisotropy is not settled, since the spins' response to spin–orbit coupling comes out unstable. An unstable response may be the method's fault, or the calculated collinear order may be no minimum.", "The remaining notes are on the crystal's structure and ground state.", "The magnetic order is undecided, since the lowest states are too close to rank with confidence."]}, "run_times": {"this_calculation": ["r²SCAN single point with force-theorem magnetic anisotropy, stopped by an error, 3 runs (12 atoms, 224 k-points, spin-polarised): 53 s to 2.0 min each on 16 vCPUs (AMD EPYC), summing to 3.8 min."]}}